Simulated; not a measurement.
{"subject": "A step of wet etching: the Si–N bond of Si(OH)₃–NHSi(OH)₃, attacked in water by water, with 3 further water molecules", "context": "The cluster is a free molecule that stands for one site of silicon nitride, with no lattice to hold it. The etchant is met in rinses and every aqueous bath. Clusters and etchants are crossed systematically, so this needn't be a workable etch, and one step's rate isn't a film's etch rate.", "cluster_smiles": "O[Si](O)(O)[NH:2][Si:1](O)(O)O", "etchant_smiles": "[OH2:3]", "numbered_atoms": "1 is the centre, 2 leaves it, and 3 or an atom like it attacks. Protons on N, O, S and halogens are free to move, so the names are of the starting forms.", "total_charge": 0, "method": {"search": "A learned potential (OrbMol-v2), with a correction for the solvent that we fitted to DFT, searched at random for the complexes, intermediates and saddles, with protons passing directly or by way of the other molecules. It kept only paths on which the named etchant breaks the named bond, though a water may bind the centre too, and which leave the cluster's other bonds whole. So an attack by another of the molecules, on another bond or on a capping group may be faster. Most of that search ran on a quicker network that we taught to copy the potential, which then refined the lowest. All structures are closed shells, so no path by way of radicals, or of the solid's own electrons and holes, was searched.", "structures_and_vibrations": "B3LYP-D4 in PySCF, in a C-PCM continuum of water with SMD's radii (but at least 2 Å for metals), then converged the lowest candidates, followed each saddle downhill to both its ends by relaxations in short steps, and gave the vibrations, by differences of its forces. Its basis is def2-SVP on H to F, and def2-TZVP on heavier atoms without the main groups' f functions, with diffuse functions on N, chalcogens and halogens. Every structure, vibration and energy here is from DFT or beyond. ", "energies": "Final energies are single points by PySCF, in the def2-TZVPD basis with density fitting, in SMD's continuum of water at 25 °C, with SMD18's radii for Br and I and at least 2 Å for each metal. Elements past Kr have def2's scalar-relativistic core potentials, and there is no other relativity, no spin–orbit coupling and no counterpoise correction. The second continuum is C-PCM, with 1.2 times the van der Waals radii (1.32 Å for H, and at least 2.4 Å for metals) and no surface tensions. The values in a vacuum are on the same structures. There most ions with two or more negative charges don't bind their last electrons, which only the basis holds in. CCSD(T) is a composite estimate of its basis limit in a vacuum, with ωB97M-V's solvation energy added: Hartree–Fock in quadruple zeta, MP2's correlation extrapolated from triple and quadruple zeta (both by PySCF), and Psi4's DLPNO-CCSD(T) less its local MP2 in triple zeta, with its normal cut-offs, but for a tight one on pairs and looser ones on triples. The bases are jun-cc-pV(n+d)Z for H, B to F and Al to Cl, cc-pwCVnZ for the d block, and aug-cc-pwCVnZ less its highest diffuse shell for the heavier p block, with core potentials from Cu on. The d block's outer cores and the heavier p block's d shells are correlated, and other cores are frozen. On 14 small reactions of ours, the local approximation was 0.014 eV (0.6% of their mean size) from canonical CCSD(T) on average, and at most 0.04 eV (3%), and bound every complex a little too weakly.", "charges_and_bond_orders": "Charges, Wiberg's bond orders (both in intrinsic atomic orbitals) and frontier levels are ωB97M-V's in SMD. Atoms are numbered by their lines in that point's own structure, and angles are in degrees.", "free_energies": "A free energy adds to each method's energy the zero-point and thermal terms of a rigid rotor and harmonic oscillator, with Grimme's free-rotor entropy for soft modes, at 1 mol/L. Each state is the lowest arrangement that was found for it, with no symmetry number or entropy of conformers, so values are for one bond. Changes of conformer and of hydrogen bonds, the moves of protons away from an intermediate's centre or within the reactants' and products' complexes, and a metal's uptake of water are all taken to be fast.", "barriers_and_rates": "The barrier is the largest rise in free energy along the path, from the separate reactants, their complex, or any intermediate that is reached before that rise's top. B3LYP-D4, with estimated thermal terms, judges which minima off the path are so reached. But where such a minimum seemed deep enough to raise the barrier, and its way in lay within about 30 kJ/mol of that top, ωB97M-V at 25 °C settles it for all methods. Every method's barrier is along the path that is lowest by ωB97M-V, which needn't be its own lowest. Rates are Eyring's, with no tunnelling or recrossing. The continuum is that of pure water at 25 °C at every temperature, which is a rough stand-in for a hot or concentrated bath, and its own entropy is counted in the energy. Bringing molecules together costs a gas's entropy here, so a barrier from the separate reactants probably grows too fast with temperature, by roughly 15 kJ/mol in 100 K, and these rates give no reliable activation energy."}, "known_errors": "These calculations missed their check against measurements, in every method. On 31 measured rates of molecules in water, ωB97M-V's barriers are 13 kJ/mol (17%) off on average, which is over a hundredfold in rate. It orders 49 of 53 clearly different pairs of molecules' rates rightly, but its differences are about as far off as the measured ones are large. Against 19 etch rates of Si, Ge and their compounds, each taken as one site's barrier, it's 27 kJ/mol (30%) off, and orders only 16 of 21 clear pairs rightly, so it doesn't predict selectivities. Its 22 activation energies are 30 kJ/mol (51%) too low on average. No molecule tested an oxidation, fluoride's attack on Si, or any bond of Si or Ge but Si–O, and nothing tested HfO₂, ZrO₂, a low-k film or any III–V compound but AlN. For Si–N bonds, ωB97M-V's barriers are 38 kJ/mol (40%) too low on average against six etch rates of silicon nitride, and they wrongly make it faster than silica in dilute HF. In our own tests, three new searches in place of the one, with an earlier and less thorough way of following them up, moved 102 barriers by 4 kJ/mol (6%) on average, 13 of them by over 10, and by at most 26. Converging and vibrating the structures again in a triple-zeta basis on every atom moved 21 smaller cases' barriers by 1.2 kJ/mol (1.4%) on average, and by at most 4. The forces leave out the grid's response. Adding it, on a finer grid, moved 34 structures' free energies by 0.3 kJ/mol on average (0.4% of a typical barrier), and by at most 3.", "separate_reactants": {"about": "The zero of every level is the cluster alone at 1 mol/L, and the etchant together with its waters at 13.8 mol/L, which is pure water's 55.3 shared among such clusters, each in the continuum.", "cluster": {"centre": "Si6", "centre's_charge": 1.92, "centre's_neighbours": [{"atoms": "Si6–N5", "group": "NH(Si), which leaves", "length_ang": 1.708, "bond_order": 0.77, "charge": -1.23, "hydrogen_bonds_accepted": 0}, {"atoms": "Si6–O7", "group": "OH", "length_ang": 1.647, "bond_order": 0.72, "charge": -0.89, "hydrogen_bonds_accepted": 1, "angle_from_the_leaving_atom": 103}, {"atoms": "Si6–O8", "group": "OH", "length_ang": 1.639, "bond_order": 0.75, "charge": -0.91, "hydrogen_bonds_accepted": 0, "angle_from_the_leaving_atom": 115}, {"atoms": "Si6–O9", "group": "OH", "length_ang": 1.639, "bond_order": 0.75, "charge": -0.91, "hydrogen_bonds_accepted": 0, "angle_from_the_leaving_atom": 114}], "highest_filled_eV": -10.229, "lowest_empty_eV": 0.48, "imaginary_modes_counted_as_real_per_cm": ["21i"]}, "etchant_with_its_waters": {"molecules": "4 H₂O", "highest_filled_eV": -11.552}}, "mechanism": "associative: the centre takes a new group, and the bond breaks afterwards", "lowest_path_found": [{"point": "the reactants' complex", "molecules": "Si₂H₇NO₆ + 4 H₂O", "free_energy_at_25_C_kJ_per_mol": {"ωB97M-V": 5.4, "PBE0-D3(BJ)": 2.0, "r²SCAN-D4": -1.8, "LC-ωPBE-D3(BJ)": 10.1, "ωB97M-V in C-PCM": 3.4}, "energy_without_thermal_terms_by_ωB97M-V_kJ_per_mol": -59.6, "centre": "Si6", "centre's_charge": 1.9, "centre's_neighbours": [{"atoms": "Si6–N5", "group": "NH(Si), which leaves", "length_ang": 1.715, "bond_order": 0.76, "charge": -1.24, "hydrogen_bonds_accepted": 0}, {"atoms": "Si6–O7", "group": "OH", "length_ang": 1.643, "bond_order": 0.73, "charge": -0.91, "hydrogen_bonds_accepted": 1, "angle_from_the_leaving_atom": 109}, {"atoms": "Si6–O8", "group": "OH", "length_ang": 1.642, "bond_order": 0.75, "charge": -0.91, "hydrogen_bonds_accepted": 0, "angle_from_the_leaving_atom": 110}, {"atoms": "Si6–O9", "group": "OH", "length_ang": 1.637, "bond_order": 0.76, "charge": -0.93, "hydrogen_bonds_accepted": 0, "angle_from_the_leaving_atom": 115}]}, {"point": "saddle 1", "what": "Between the two ends of its descents, Si6–O13 forms.", "unstable_mode_per_cm": "119i", "that_mode_mostly_changes": ["Si6–O13"], "free_energy_at_25_C_kJ_per_mol": {"ωB97M-V": 64.4, "PBE0-D3(BJ)": 63.9, "r²SCAN-D4": 53.6, "LC-ωPBE-D3(BJ)": 67.2, "ωB97M-V in C-PCM": 69.1}, "energy_without_thermal_terms_by_ωB97M-V_kJ_per_mol": -1.6, "centre": "Si6", "centre's_charge": 1.88, "centre's_neighbours": [{"atoms": "Si6–N5", "group": "NH₂(Si), which leaves", "length_ang": 1.857, "bond_order": 0.54, "charge": -0.97, "hydrogen_bonds_accepted": 0}, {"atoms": "Si6–O7", "group": "OH", "length_ang": 1.636, "bond_order": 0.76, "charge": -0.9, "hydrogen_bonds_accepted": 0, "angle_from_the_leaving_atom": 94}, {"atoms": "Si6–O8", "group": "OH", "length_ang": 1.632, "bond_order": 0.78, "charge": -0.9, "hydrogen_bonds_accepted": 0, "angle_from_the_leaving_atom": 98}, {"atoms": "Si6–O9", "group": "OH", "length_ang": 1.628, "bond_order": 0.78, "charge": -0.94, "hydrogen_bonds_accepted": 0, "angle_from_the_leaving_atom": 100}, {"atoms": "Si6–O13", "group": "OH₂", "length_ang": 2.398, "bond_order": 0.18, "charge": -0.76, "hydrogen_bonds_accepted": 0, "angle_from_the_leaving_atom": 178}]}, {"point": "intermediate 1", "what": "an adduct", "molecules": "Si₂H₉NO₇ + 3 H₂O", "free_energy_at_25_C_kJ_per_mol": {"ωB97M-V": 61.2, "PBE0-D3(BJ)": 59.6, "r²SCAN-D4": 48.3, "LC-ωPBE-D3(BJ)": 61.6, "ωB97M-V in C-PCM": 68.9}, "energy_without_thermal_terms_by_ωB97M-V_kJ_per_mol": -12.4, "centre": "Si6", "centre's_charge": 1.86, "centre's_neighbours": [{"atoms": "Si6–N5", "group": "NH₂(Si), which leaves", "length_ang": 1.915, "bond_order": 0.48, "charge": -0.96, "hydrogen_bonds_accepted": 0}, {"atoms": "Si6–O7", "group": "OH", "length_ang": 1.655, "bond_order": 0.73, "charge": -0.91, "hydrogen_bonds_accepted": 0, "angle_from_the_leaving_atom": 89}, {"atoms": "Si6–O8", "group": "OH", "length_ang": 1.651, "bond_order": 0.74, "charge": -0.91, "hydrogen_bonds_accepted": 0, "angle_from_the_leaving_atom": 92}, {"atoms": "Si6–O9", "group": "OH", "length_ang": 1.643, "bond_order": 0.75, "charge": -0.95, "hydrogen_bonds_accepted": 0, "angle_from_the_leaving_atom": 95}, {"atoms": "Si6–O13", "group": "OH₂", "length_ang": 1.983, "bond_order": 0.36, "charge": -0.7, "hydrogen_bonds_accepted": 0, "angle_from_the_leaving_atom": 179}]}, {"point": "saddle 2", "what": "Between the two ends of its descents, H21 moves from O10 to O11 and H24 moves from O11 to O13.", "unstable_mode_per_cm": "338i", "that_mode_mostly_changes": ["O13–H24", "O11–H24"], "free_energy_at_25_C_kJ_per_mol": {"ωB97M-V": 74.2, "PBE0-D3(BJ)": 63.6, "r²SCAN-D4": 50.7, "LC-ωPBE-D3(BJ)": 69.8, "ωB97M-V in C-PCM": 82.6}, "energy_without_thermal_terms_by_ωB97M-V_kJ_per_mol": 6.8, "centre": "Si6", "centre's_charge": 1.85, "centre's_neighbours": [{"atoms": "Si6–N5", "group": "NH₂(Si), which leaves", "length_ang": 2.068, "bond_order": 0.38, "charge": -0.97, "hydrogen_bonds_accepted": 0}, {"atoms": "Si6–O7", "group": "OH", "length_ang": 1.682, "bond_order": 0.68, "charge": -0.89, "hydrogen_bonds_accepted": 1, "angle_from_the_leaving_atom": 89}, {"atoms": "Si6–O8", "group": "OH", "length_ang": 1.656, "bond_order": 0.73, "charge": -0.94, "hydrogen_bonds_accepted": 0, "angle_from_the_leaving_atom": 89}, {"atoms": "Si6–O9", "group": "OH", "length_ang": 1.672, "bond_order": 0.72, "charge": -0.92, "hydrogen_bonds_accepted": 0, "angle_from_the_leaving_atom": 83}, {"atoms": "Si6–O10", "group": "OH", "length_ang": 1.759, "bond_order": 0.56, "charge": -0.86, "hydrogen_bonds_accepted": 1, "angle_from_the_leaving_atom": 178}], "other_changing_bonds": [{"atoms": "O10–H21", "length_ang": 1.482, "bond_order": 0.21}, {"atoms": "O11–H21", "length_ang": 1.046, "bond_order": 0.62}, {"atoms": "O11–H24", "length_ang": 1.139, "bond_order": 0.49}, {"atoms": "O13–H24", "length_ang": 1.298, "bond_order": 0.35}]}, {"point": "intermediate 2", "what": "an adduct", "molecules": "Si₂H₉NO₇ + 3 H₂O", "free_energy_at_25_C_kJ_per_mol": {"ωB97M-V": 18.7, "PBE0-D3(BJ)": 21.3, "r²SCAN-D4": 11.2, "LC-ωPBE-D3(BJ)": 21.0, "ωB97M-V in C-PCM": 20.3}, "energy_without_thermal_terms_by_ωB97M-V_kJ_per_mol": -49.2, "centre": "Si6", "centre's_charge": 1.86, "centre's_neighbours": [{"atoms": "Si6–N5", "group": "NH₂(Si), which leaves", "length_ang": 2.076, "bond_order": 0.36, "charge": -0.97, "hydrogen_bonds_accepted": 0}, {"atoms": "Si6–O7", "group": "OH", "length_ang": 1.668, "bond_order": 0.69, "charge": -0.91, "hydrogen_bonds_accepted": 0, "angle_from_the_leaving_atom": 83}, {"atoms": "Si6–O8", "group": "OH", "length_ang": 1.673, "bond_order": 0.71, "charge": -0.92, "hydrogen_bonds_accepted": 0, "angle_from_the_leaving_atom": 84}, {"atoms": "Si6–O9", "group": "OH", "length_ang": 1.668, "bond_order": 0.71, "charge": -0.92, "hydrogen_bonds_accepted": 0, "angle_from_the_leaving_atom": 89}, {"atoms": "Si6–O13", "group": "OH", "length_ang": 1.739, "bond_order": 0.6, "charge": -0.91, "hydrogen_bonds_accepted": 1, "angle_from_the_leaving_atom": 175}]}, {"point": "saddle 3", "what": "Between the two ends of its descents, Si6–N5 breaks.", "unstable_mode_per_cm": "167i", "that_mode_mostly_changes": ["N5–Si6"], "free_energy_at_25_C_kJ_per_mol": {"ωB97M-V": 21.2, "PBE0-D3(BJ)": 25.5, "r²SCAN-D4": 15.4, "LC-ωPBE-D3(BJ)": 26.8, "ωB97M-V in C-PCM": 21.7}, "energy_without_thermal_terms_by_ωB97M-V_kJ_per_mol": -42.9, "centre": "Si6", "centre's_charge": 1.89, "centre's_neighbours": [{"atoms": "Si6–N5", "group": "NH₂(Si), which leaves", "length_ang": 2.402, "bond_order": 0.21, "charge": -1.0, "hydrogen_bonds_accepted": 0}, {"atoms": "Si6–O7", "group": "OH", "length_ang": 1.653, "bond_order": 0.72, "charge": -0.91, "hydrogen_bonds_accepted": 0, "angle_from_the_leaving_atom": 79}, {"atoms": "Si6–O8", "group": "OH", "length_ang": 1.656, "bond_order": 0.73, "charge": -0.91, "hydrogen_bonds_accepted": 0, "angle_from_the_leaving_atom": 79}, {"atoms": "Si6–O9", "group": "OH", "length_ang": 1.648, "bond_order": 0.74, "charge": -0.92, "hydrogen_bonds_accepted": 0, "angle_from_the_leaving_atom": 84}, {"atoms": "Si6–O13", "group": "OH", "length_ang": 1.701, "bond_order": 0.64, "charge": -0.9, "hydrogen_bonds_accepted": 1, "angle_from_the_leaving_atom": 175}]}, {"point": "the products' complex", "molecules": "SiH₅NO₃ + SiH₄O₄ + 3 H₂O", "free_energy_at_25_C_kJ_per_mol": {"ωB97M-V": -26.7, "PBE0-D3(BJ)": -32.3, "r²SCAN-D4": -38.3, "LC-ωPBE-D3(BJ)": -23.6, "ωB97M-V in C-PCM": -27.6}, "energy_without_thermal_terms_by_ωB97M-V_kJ_per_mol": -89.3, "centre": "Si6", "centre's_charge": 1.94, "centre's_neighbours": [{"atoms": "Si6–N5", "group": "NH₂(Si), which leaves", "length_ang": 3.724, "bond_order": 0, "charge": -1.03, "hydrogen_bonds_accepted": 1}, {"atoms": "Si6–O7", "group": "OH", "length_ang": 1.638, "bond_order": 0.74, "charge": -0.92, "hydrogen_bonds_accepted": 1}, {"atoms": "Si6–O8", "group": "OH", "length_ang": 1.635, "bond_order": 0.75, "charge": -0.92, "hydrogen_bonds_accepted": 0}, {"atoms": "Si6–O9", "group": "OH", "length_ang": 1.649, "bond_order": 0.71, "charge": -0.91, "hydrogen_bonds_accepted": 1}, {"atoms": "Si6–O13", "group": "OH", "length_ang": 1.623, "bond_order": 0.79, "charge": -0.94, "hydrogen_bonds_accepted": 0}]}], "barrier": {"at_25_C_kJ_per_mol": {"ωB97M-V": 74.2, "PBE0-D3(BJ)": 63.9, "r²SCAN-D4": 55.4, "LC-ωPBE-D3(BJ)": 69.8, "ωB97M-V in C-PCM": 82.6}, "range_over_the_methods_kJ_per_mol": 27.2, "that_range_as_percent_of_ωB97M-V's_barrier": 37, "by_ωB97M-V_it_runs": "from the separate reactants to saddle 2", "its_parts_by_ωB97M-V_kJ_per_mol": {"energy_in_a_vacuum": -4.8, "the_continuum": 11.6, "zero_point_energy": 12.5, "thermal_enthalpy": -8.9, "minus_T_times_entropy": 63.8}, "the_same_rise_by_the_structures'_B3LYP-D4_kJ_per_mol": 72.0}, "rates": [{"celsius": 25, "barrier_by_ωB97M-V_kJ_per_mol": 74.2, "log10_of_the_rate_per_second_in_pure_water": {"ωB97M-V": -0.2, "PBE0-D3(BJ)": 1.6, "r²SCAN-D4": 3.1, "LC-ωPBE-D3(BJ)": 0.6, "ωB97M-V in C-PCM": -1.7}}, {"celsius": 80, "barrier_by_ωB97M-V_kJ_per_mol": 86.3, "log10_of_the_rate_per_second_in_pure_water": {"ωB97M-V": 0.1, "PBE0-D3(BJ)": 1.7, "r²SCAN-D4": 3.4, "LC-ωPBE-D3(BJ)": 0.8, "ωB97M-V in C-PCM": -1.1}}, {"celsius": 160, "barrier_by_ωB97M-V_kJ_per_mol": 104.3, "log10_of_the_rate_per_second_in_pure_water": {"ωB97M-V": 0.4, "PBE0-D3(BJ)": 1.7, "r²SCAN-D4": 3.2, "LC-ωPBE-D3(BJ)": 0.9, "ωB97M-V in C-PCM": -0.6}}], "another_path": {"mechanism": "associative: the centre takes a new group, and the bond breaks afterwards", "points": ["the reactants' complex", "saddle 1", "intermediate 1", {"point": "saddle 4", "what": "Between the two ends of its descents, H15 moves from O12 to O3.", "unstable_mode_per_cm": "778i", "that_mode_mostly_changes": ["O12–H15", "O3–H15"], "free_energy_at_25_C_kJ_per_mol": {"ωB97M-V": 70.9, "PBE0-D3(BJ)": 64.2, "r²SCAN-D4": 51.9, "LC-ωPBE-D3(BJ)": 68.8, "ωB97M-V in C-PCM": 75.8}, "energy_without_thermal_terms_by_ωB97M-V_kJ_per_mol": 9.8, "note": "By ωB97M-V, with the thermal terms, it lies under a neighbouring minimum, and so is no barrier from that side.", "centre": "Si6", "centre's_charge": 1.84, "centre's_neighbours": [{"atoms": "Si6–N5", "group": "NH₂(Si), which leaves", "length_ang": 1.991, "bond_order": 0.42, "charge": -0.96, "hydrogen_bonds_accepted": 0}, {"atoms": "Si6–O7", "group": "OH", "length_ang": 1.673, "bond_order": 0.69, "charge": -0.9, "hydrogen_bonds_accepted": 1, "angle_from_the_leaving_atom": 87}, {"atoms": "Si6–O8", "group": "OH", "length_ang": 1.661, "bond_order": 0.72, "charge": -0.92, "hydrogen_bonds_accepted": 0, "angle_from_the_leaving_atom": 88}, {"atoms": "Si6–O9", "group": "OH₂", "length_ang": 1.918, "bond_order": 0.41, "charge": -0.71, "hydrogen_bonds_accepted": 0, "angle_from_the_leaving_atom": 173}, {"atoms": "Si6–O12", "group": "O", "length_ang": 1.619, "bond_order": 0.84, "charge": -1.0, "hydrogen_bonds_accepted": 2, "angle_from_the_leaving_atom": 93}], "other_changing_bonds": [{"atoms": "O3–H15", "length_ang": 1.176, "bond_order": 0.45}, {"atoms": "O12–H15", "length_ang": 1.258, "bond_order": 0.38}]}, {"point": "intermediate 3", "what": "an adduct", "molecules": "Si₂H₉NO₇ + 3 H₂O", "free_energy_at_25_C_kJ_per_mol": {"ωB97M-V": 73.5, "PBE0-D3(BJ)": 68.6, "r²SCAN-D4": 58.8, "LC-ωPBE-D3(BJ)": 72.1, "ωB97M-V in C-PCM": 74.3}, "energy_without_thermal_terms_by_ωB97M-V_kJ_per_mol": 4.5, "centre": "Si6", "centre's_charge": 1.82, "centre's_neighbours": [{"atoms": "Si6–N5", "group": "NH₂(Si), which leaves", "length_ang": 1.988, "bond_order": 0.41, "charge": -0.96, "hydrogen_bonds_accepted": 0}, {"atoms": "Si6–O7", "group": "O", "length_ang": 1.606, "bond_order": 0.88, "charge": -1.04, "hydrogen_bonds_accepted": 3, "angle_from_the_leaving_atom": 94}, {"atoms": "Si6–O8", "group": "OH", "length_ang": 1.671, "bond_order": 0.69, "charge": -0.9, "hydrogen_bonds_accepted": 1, "angle_from_the_leaving_atom": 87}, {"atoms": "Si6–O9", "group": "OH", "length_ang": 1.657, "bond_order": 0.73, "charge": -0.91, "hydrogen_bonds_accepted": 0, "angle_from_the_leaving_atom": 88}, {"atoms": "Si6–O10", "group": "OH₂", "length_ang": 1.991, "bond_order": 0.36, "charge": -0.71, "hydrogen_bonds_accepted": 0, "angle_from_the_leaving_atom": 173}]}, {"point": "saddle 5", "what": "Between the two ends of its descents, Si6–N5 breaks, H23 moves from O11 to O12, H25 moves from O12 to O8 and H27 moves from O13 to O11.", "unstable_mode_per_cm": "138i", "that_mode_mostly_changes": ["N5–Si6"], "free_energy_at_25_C_kJ_per_mol": {"ωB97M-V": 75.3, "PBE0-D3(BJ)": 70.2, "r²SCAN-D4": 60.9, "LC-ωPBE-D3(BJ)": 75.0, "ωB97M-V in C-PCM": 79.7}, "energy_without_thermal_terms_by_ωB97M-V_kJ_per_mol": 17.7, "centre": "Si6", "centre's_charge": 1.84, "centre's_neighbours": [{"atoms": "Si6–N5", "group": "NH₂(Si), which leaves", "length_ang": 2.303, "bond_order": 0.26, "charge": -0.99, "hydrogen_bonds_accepted": 0}, {"atoms": "Si6–O7", "group": "OH", "length_ang": 1.678, "bond_order": 0.67, "charge": -0.9, "hydrogen_bonds_accepted": 1, "angle_from_the_leaving_atom": 82}, {"atoms": "Si6–O8", "group": "O", "length_ang": 1.586, "bond_order": 0.96, "charge": -1.07, "hydrogen_bonds_accepted": 2, "angle_from_the_leaving_atom": 89}, {"atoms": "Si6–O9", "group": "OH", "length_ang": 1.656, "bond_order": 0.73, "charge": -0.91, "hydrogen_bonds_accepted": 0, "angle_from_the_leaving_atom": 86}, {"atoms": "Si6–O13", "group": "OH₂", "length_ang": 1.818, "bond_order": 0.46, "charge": -0.72, "hydrogen_bonds_accepted": 0, "angle_from_the_leaving_atom": 173}], "other_changing_bonds": [{"atoms": "O11–H27", "length_ang": 1.552, "bond_order": 0.18}, {"atoms": "O13–H27", "length_ang": 1.023, "bond_order": 0.65}], "other_imaginary_modes_counted_as_real_per_cm": ["50i", "16i"]}, "the products' complex"], "barrier_at_25_C_kJ_per_mol": {"ωB97M-V": 75.3, "PBE0-D3(BJ)": 70.2, "r²SCAN-D4": 62.8, "LC-ωPBE-D3(BJ)": 75.0, "ωB97M-V in C-PCM": 79.7}}, "a_third_path": {"mechanism": "associative: the centre takes a new group, and the bond breaks afterwards", "points": ["the reactants' complex", "saddle 1", "intermediate 1", {"point": "saddle 6", "what": "Between the two ends of its descents, Si6–N5 breaks, H22 moves from O10 to O12, H23 moves from O11 to O4, H26 moves from O12 to O11 and H28 moves from O13 to O10.", "unstable_mode_per_cm": "576i", "that_mode_mostly_changes": ["O12–H22", "O10–H22"], "free_energy_at_25_C_kJ_per_mol": {"ωB97M-V": 77.2, "PBE0-D3(BJ)": 66.3, "r²SCAN-D4": 54.0, "LC-ωPBE-D3(BJ)": 71.5, "ωB97M-V in C-PCM": 88.0}, "energy_without_thermal_terms_by_ωB97M-V_kJ_per_mol": 13.9, "centre": "Si6", "centre's_charge": 1.85, "centre's_neighbours": [{"atoms": "Si6–N5", "group": "NH₂(Si), which leaves", "length_ang": 2.087, "bond_order": 0.37, "charge": -0.97, "hydrogen_bonds_accepted": 0}, {"atoms": "Si6–O7", "group": "OH", "length_ang": 1.669, "bond_order": 0.72, "charge": -0.91, "hydrogen_bonds_accepted": 0, "angle_from_the_leaving_atom": 89}, {"atoms": "Si6–O8", "group": "OH", "length_ang": 1.685, "bond_order": 0.67, "charge": -0.9, "hydrogen_bonds_accepted": 1, "angle_from_the_leaving_atom": 84}, {"atoms": "Si6–O9", "group": "OH", "length_ang": 1.654, "bond_order": 0.74, "charge": -0.94, "hydrogen_bonds_accepted": 0, "angle_from_the_leaving_atom": 89}, {"atoms": "Si6–O13", "group": "OH", "length_ang": 1.746, "bond_order": 0.57, "charge": -0.87, "hydrogen_bonds_accepted": 1, "angle_from_the_leaving_atom": 179}], "other_changing_bonds": [{"atoms": "O10–H22", "length_ang": 1.207, "bond_order": 0.42}, {"atoms": "O10–H28", "length_ang": 1.03, "bond_order": 0.65}, {"atoms": "O11–H26", "length_ang": 1.539, "bond_order": 0.19}, {"atoms": "O12–H22", "length_ang": 1.211, "bond_order": 0.42}, {"atoms": "O12–H26", "length_ang": 1.029, "bond_order": 0.65}, {"atoms": "O13–H28", "length_ang": 1.523, "bond_order": 0.19}]}, "the products' complex"], "barrier_at_25_C_kJ_per_mol": {"ωB97M-V": 77.2, "PBE0-D3(BJ)": 66.3, "r²SCAN-D4": 55.9, "LC-ωPBE-D3(BJ)": 71.5, "ωB97M-V in C-PCM": 88.0}}, "net_reaction": {"about": "That bond's reaction with the neutral reagent, between separate molecules in the continuum with no explicit water, each at 1 mol/L but for water, which is pure. Against eight measured equilibria, ωB97M-V's net reactions are 28 kJ/mol (109%) too favourable for the four in which HF replaces a borate's OH, and 6 (47%) off on average for the rest.", "smiles": "O + O[Si](O)(O)N[Si](O)(O)O >> N[Si](O)(O)O + O[Si](O)(O)O", "free_energy_at_25_C_kJ_per_mol": {"ωB97M-V": -41.4, "PBE0-D3(BJ)": -37.3, "r²SCAN-D4": -42.6, "LC-ωPBE-D3(BJ)": -37.7, "CCSD(T)": -40.2, "ωB97M-V in C-PCM": -44.0}, "energy_without_thermal_terms_by_ωB97M-V_kJ_per_mol": -20.2}, "other_saddles_or_held_points": {"about": "These are the structures' own B3LYP-D4 energies, with no thermal terms, above the reactants' complex. None is on the paths above.", "list": [{"between": ["the reactants' complex", "intermediate 3"], "is_a_saddle": true, "energy_kJ_per_mol": 82.6, "changing_bonds_ang": ["Si–O 2.35"]}]}, "starts_in_the_search": 9954, "series": ["Si(OH)₃ bound to N, in which what changes is the group that leaves", "M(OH)₃–NHM(OH)₃, in which what changes is the element M", "Si(OH)₃–NHSi(OH)₃ with each etchant"], "structures_ang": {"the separate cluster": ["O -0.896 0.297 1.940", "Si 0.588 0.713 1.385", "O 0.859 2.322 1.573", "O 1.784 0.120 2.341", "N 0.717 0.187 -0.244", "Si -0.351 -0.601 -1.319", "O -1.670 -0.917 -0.385", "O -0.733 0.260 -2.660", "O 0.286 -1.947 -2.003", "H -1.456 -0.188 1.298", "H 0.291 2.936 1.086", "H 1.889 -0.842 2.390", "H 1.627 0.395 -0.664", "H -2.486 -1.257 -0.782", "H -1.093 1.152 -2.542", "H 0.642 -2.630 -1.414"], "the reactants' complex": ["O 0.298 -3.575 0.655", "Si 0.081 -1.953 0.785", "O 1.388 -1.078 0.312", "O -0.124 -1.634 2.380", "N -1.265 -1.589 -0.210", "Si -1.756 -0.180 -1.056", "O -1.235 1.152 -0.246", "O -3.381 -0.205 -1.293", "O -1.187 -0.061 -2.586", "O 1.981 1.402 1.489", "O -0.562 1.081 2.368", "O 1.542 -0.040 -2.188", "O 1.110 2.379 -1.007", "H 0.858 -4.024 1.306", "H 1.509 -0.832 -0.640", "H -0.320 -0.689 2.584", "H -1.892 -2.384 -0.349", "H -1.129 1.142 0.740", "H 0.194 2.077 -0.798", "H -0.206 -0.095 -2.656", "H 1.900 0.481 1.155", "H 1.814 1.935 0.683", "H 0.377 1.359 2.198", "H -0.917 1.678 3.044", "H 2.277 -0.182 -2.803", "H 1.582 0.908 -1.909", "H -3.955 -0.317 -0.522", "H 1.019 3.243 -1.436"], "saddle 1": ["O -1.922 2.007 -0.795", "Si -0.347 2.021 -1.202", "O -0.135 3.508 -1.867", "O 0.263 0.777 -1.952", "N 0.567 2.119 0.424", "Si 1.105 0.499 1.155", "O -0.417 -0.001 1.486", "O 2.021 1.086 2.371", "O 1.908 -0.126 -0.116", "O -3.042 -0.426 -0.480", "O -0.831 -1.609 -1.596", "O 0.642 -3.183 0.140", "O 1.731 -1.628 2.070", "H -2.367 1.126 -0.657", "H 0.720 3.713 -2.275", "H 1.436 0.118 -0.968", "H 1.401 2.707 0.296", "H -0.550 -0.900 1.818", "H 2.504 0.450 2.919", "H -0.008 2.639 1.100", "H -3.816 -0.541 -1.052", "H -2.328 -0.968 -0.897", "H -0.410 -0.720 -1.801", "H -0.972 -2.041 -2.451", "H 0.114 -2.617 -0.477", "H 0.020 -3.853 0.461", "H 1.361 -1.880 2.930", "H 1.352 -2.276 1.415"], "intermediate 1": ["O -1.910 1.992 -0.726", "Si -0.334 1.997 -1.144", "O -0.126 3.505 -1.776", "O 0.230 0.780 -1.977", "N 0.609 2.018 0.438", "Si 1.129 0.328 1.175", "O -0.465 -0.022 1.449", "O 2.008 1.067 2.361", "O 1.898 -0.182 -0.184", "O -3.055 -0.458 -0.511", "O -0.806 -1.625 -1.588", "O 0.648 -3.124 0.204", "O 1.649 -1.438 1.913", "H -2.360 1.113 -0.622", "H 0.729 3.711 -2.183", "H 1.428 0.138 -1.008", "H 1.466 2.569 0.308", "H -0.690 -0.901 1.783", "H 2.538 0.511 2.948", "H 0.077 2.541 1.145", "H -3.804 -0.554 -1.118", "H -2.327 -0.993 -0.912", "H -0.403 -0.726 -1.801", "H -0.939 -2.066 -2.440", "H 0.119 -2.599 -0.452", "H 0.021 -3.752 0.596", "H 1.379 -1.659 2.819", "H 1.293 -2.171 1.303"], "saddle 2": ["O -0.881 -1.568 1.455", "Si -0.238 -2.364 0.258", "O -0.577 -3.977 0.196", "O 1.397 -2.243 0.030", "N -0.762 -1.584 -1.271", "Si -0.594 0.474 -1.386", "O 1.067 0.326 -1.164", "O -1.546 0.602 -0.038", "O -1.237 0.242 -2.913", "O -0.515 2.225 -1.525", "O 0.194 3.431 0.572", "O 0.551 0.063 2.931", "O 1.729 1.650 1.178", "H 1.417 -0.560 -0.952", "H -1.427 -4.268 0.559", "H 1.999 -2.414 0.769", "H -1.757 -1.769 -1.441", "H 1.650 1.143 0.332", "H -1.464 -0.155 0.598", "H -1.430 1.060 -3.393", "H -0.166 2.993 -0.307", "H 0.009 2.564 -2.266", "H -0.552 3.497 1.192", "H 0.918 2.638 0.953", "H 0.016 -0.597 2.386", "H 1.166 -0.471 3.456", "H 1.317 1.049 1.874", "H -0.286 -1.986 -2.086"], "intermediate 2": ["O -1.966 1.907 -0.517", "Si -0.414 1.991 -0.963", "O -0.095 3.426 -1.678", "O 0.073 0.784 -1.940", "N 0.648 1.998 0.463", "Si 1.269 0.190 1.272", "O -0.371 -0.111 1.339", "O 1.995 1.168 2.419", "O 2.145 -0.110 -0.115", "O -3.067 -0.522 -0.425", "O -0.831 -1.704 -1.513", "O 0.595 -3.179 0.267", "O 1.664 -1.337 2.004", "H -2.413 1.014 -0.452", "H -0.553 3.659 -2.500", "H 1.849 0.316 -0.935", "H 1.499 2.541 0.280", "H -0.600 -0.988 1.679", "H 2.400 0.679 3.149", "H 0.190 2.487 1.240", "H -3.813 -0.605 -1.038", "H -2.338 -1.052 -0.830", "H -0.255 -0.149 -1.805", "H -0.935 -2.253 -2.305", "H -0.311 -2.253 -0.865", "H 0.023 -3.776 0.773", "H 1.005 -2.580 0.942", "H 2.609 -1.542 2.054"], "saddle 3": ["O -1.969 1.931 -0.561", "Si -0.406 2.067 -0.978", "O -0.160 3.457 -1.814", "O 0.131 0.821 -1.897", "N 0.603 2.165 0.439", "Si 1.325 0.062 1.346", "O -0.318 -0.117 1.382", "O 2.018 1.116 2.419", "O 2.116 -0.099 -0.091", "O -3.026 -0.521 -0.373", "O -0.817 -1.673 -1.522", "O 0.586 -3.233 0.219", "O 1.709 -1.443 2.040", "H -2.386 1.030 -0.462", "H -0.584 3.559 -2.679", "H 1.693 0.294 -0.876", "H 1.478 2.675 0.295", "H -0.618 -0.985 1.692", "H 2.399 0.694 3.204", "H 0.139 2.600 1.240", "H -3.795 -0.626 -0.953", "H -2.304 -1.041 -0.802", "H -0.237 -0.097 -1.781", "H -0.932 -2.199 -2.327", "H -0.301 -2.245 -0.893", "H -0.004 -3.839 0.693", "H 1.012 -2.687 0.922", "H 2.649 -1.663 2.118"], "the products' complex": ["O 1.974 -1.659 0.050", "Si 0.749 -2.631 -0.430", "O 1.359 -4.149 -0.554", "O -0.503 -2.682 0.617", "N 0.169 -2.071 -1.957", "Si 0.465 1.541 -1.098", "O -0.725 0.503 -1.534", "O 1.537 1.571 -2.333", "O 1.255 0.983 0.237", "O -1.009 3.558 1.644", "O -0.421 0.965 2.362", "O -2.070 -0.453 0.718", "O -0.174 3.012 -0.846", "H 1.785 -0.696 0.158", "H -0.818 2.690 2.070", "H -1.107 -1.901 0.688", "H -0.634 -2.571 -2.344", "H -0.431 -0.436 -1.752", "H 2.341 2.105 -2.243", "H 0.744 0.978 1.089", "H -1.813 -0.029 -0.133", "H -0.439 4.196 2.101", "H -1.117 0.401 1.945", "H 1.737 -4.570 0.234", "H -3.037 -0.506 0.721", "H -0.205 0.558 3.215", "H 0.870 -1.971 -2.694", "H -0.483 3.263 0.068"], "saddle 4": ["O 3.393 -1.019 -0.856", "Si 2.842 0.493 -1.165", "O 1.611 0.658 -2.171", "O 4.189 1.318 -1.587", "N 2.160 1.045 0.411", "Si 0.408 0.206 0.850", "O 1.247 -1.232 1.018", "O 0.307 1.245 2.143", "O -1.182 -0.679 1.457", "O -3.317 0.837 1.183", "O -2.119 -2.432 -0.275", "O -0.223 0.586 -0.591", "O -2.660 0.025 -1.347", "H 2.806 -1.512 -0.249", "H 0.646 0.647 -1.499", "H 4.087 2.154 -2.065", "H 2.809 0.890 1.190", "H 0.753 -2.011 1.311", "H -0.430 1.118 2.757", "H -1.997 -0.085 1.481", "H -4.132 0.448 1.537", "H -3.327 0.640 0.216", "H -1.467 -1.436 0.855", "H -1.449 -2.923 -0.775", "H -1.708 0.282 -1.126", "H -2.401 -1.696 -0.868", "H -2.846 0.372 -2.232", "H 1.999 2.059 0.395"], "intermediate 3": ["O 0.690 -2.401 1.367", "Si -0.885 -2.690 1.126", "O -1.929 -2.117 2.238", "O -1.207 -4.281 1.027", "N -1.254 -1.776 -0.374", "Si -0.752 0.146 -0.293", "O 0.760 -0.141 0.164", "O -1.934 0.329 0.875", "O -1.194 0.272 -1.885", "O -0.486 2.118 -0.235", "O 1.082 2.777 -2.233", "O 2.613 0.631 -1.578", "O 1.367 1.917 1.739", "H 0.917 -1.496 0.939", "H -2.131 -1.165 2.111", "H -0.565 -4.873 0.606", "H -2.245 -1.849 -0.631", "H 1.270 1.042 1.266", "H -2.103 1.226 1.196", "H -1.169 1.142 -2.308", "H 0.062 2.319 0.567", "H 0.077 2.459 -1.004", "H 1.755 2.064 -2.066", "H 1.554 3.615 -2.114", "H 3.417 0.843 -1.081", "H 1.955 0.305 -0.895", "H 1.074 1.754 2.648", "H -0.741 -2.169 -1.172"], "saddle 5": ["O -1.202 -2.154 2.003", "Si -1.882 -2.290 0.521", "O -2.725 -3.689 0.600", "O -2.848 -1.072 0.044", "N -0.537 -2.237 -0.610", "Si 0.408 -0.137 -0.602", "O 0.829 -0.601 0.954", "O -1.030 0.477 -0.870", "O 1.403 -0.697 -1.802", "O 3.966 1.334 -0.468", "O 0.469 3.398 0.799", "O -1.998 2.734 0.024", "O 1.358 1.413 -0.576", "H -0.407 -1.576 1.971", "H 4.350 1.085 -1.325", "H -2.244 -0.348 -0.364", "H -0.833 -2.388 -1.579", "H 1.336 0.049 1.463", "H 4.275 0.649 0.148", "H 1.305 -1.613 -2.091", "H -2.630 2.502 0.720", "H 0.194 -2.927 -0.412", "H -0.505 3.258 0.632", "H -3.402 -3.862 -0.071", "H -1.641 1.852 -0.319", "H 0.592 3.275 1.753", "H 1.033 2.196 -0.004", "H 2.367 1.371 -0.540"], "saddle 6": ["O -0.076 -1.723 1.942", "Si -1.081 -0.428 2.131", "O -1.970 -0.707 3.491", "O -0.442 1.014 2.141", "N -2.132 -0.515 0.667", "Si -1.200 -0.052 -1.141", "O -2.666 -0.275 -1.906", "O -0.269 -1.414 -0.796", "O -0.758 1.408 -0.501", "O 1.993 1.174 -2.390", "O 2.083 1.389 1.718", "O 2.821 0.111 -0.383", "O -0.403 0.338 -2.645", "H 0.134 -1.859 0.993", "H -2.293 -1.607 3.649", "H -0.672 1.433 0.489", "H -2.556 -1.445 0.579", "H -3.422 -0.578 -1.386", "H 0.446 -1.572 -1.431", "H -2.921 0.133 0.768", "H 2.531 0.897 -3.150", "H 2.423 0.650 -1.391", "H 1.101 1.221 1.924", "H 2.572 1.092 2.500", "H 3.792 0.107 -0.387", "H 2.529 0.620 0.462", "H -0.596 -0.245 -3.393", "H 1.035 0.831 -2.555"]}, "run_times": ["search by a learned potential (OrbMol-v2) plus a model of solvation (28 atoms): 539 s on 32 vCPUs (AMD EPYC).", "convergence of saddles, with the descents to their ends, by B3LYP-D4 in C-PCM water, in PySCF, 7 runs (28 atoms): 538 to 872 s each on 8 vCPUs (AMD EPYC, Intel Xeon).", "relaxation of the lowest candidates by B3LYP-D4 in C-PCM water, in PySCF, 6 runs (16 to 28 atoms): 183 to 1,196 s each on 8 vCPUs (AMD EPYC, Intel Xeon).", "vibrations by B3LYP-D4 in C-PCM water, in PySCF, 11 runs (28 atoms): 422 to 611 s each on 32 vCPUs (AMD EPYC, Intel Xeon).", "def2-TZVPD single points in PySCF, in four functionals in SMD water, and in ωB97M-V also in C-PCM and a vacuum, 12 runs (28 atoms): 574 to 858 s each on 8 vCPUs (AMD EPYC, Intel Xeon).", "search by a learned potential (OrbMol-v2) plus a model of solvation, 3 runs (12 to 16 atoms): 147 to 287 s each on 16 vCPUs (AMD EPYC).", "vibrations by B3LYP-D4 in C-PCM water, in PySCF (16 atoms): 183 s on 16 vCPUs (AMD EPYC).", "relaxation of the lowest candidates by B3LYP-D4 in C-PCM water, in PySCF, 4 runs (3 to 12 atoms): 17 to 133 s each on 4 vCPUs (AMD EPYC).", "vibrations by B3LYP-D4 in C-PCM water, in PySCF, 4 runs (3 to 12 atoms): 7 to 235 s each on 4 vCPUs (AMD EPYC, Intel Xeon).", "search by a learned potential (OrbMol-v2) plus a model of solvation, 3 runs (3 to 10 atoms): 10 to 237 s each on 4 vCPUs (AMD EPYC).", "def2-TZVPD single points in PySCF, in four functionals in SMD water, and in ωB97M-V also in C-PCM and a vacuum, 5 runs (3 to 16 atoms): 18 to 315 s each on 4 vCPUs (AMD EPYC, Intel Xeon)."]}